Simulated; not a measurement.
{"formula": "HfRh3", "space_group": "Pm-3m", "property": "relaxed structure and ground state", "method": {"name": "HSEsol", "program": "dft", "in_general": "The crystal is relaxed with density functional theory in a plane-wave PAW code, using HSEsol, a hybrid of PBEsol with a quarter of exact exchange at short range, with spin. DFT starts from a learned potential's guess (PET-MAD or PET-OMat) where that lies near the starting structure, and from the starting structure too where the guess goes far. A few collinear magnetic orders are tried wherever a moment survives, and the relaxation keeps the starting symmetry unless such an order lowers it. All this is at 0 K, for perfectly ordered crystals, without zero-point energy, spin–orbit coupling, a Hubbard U or long-range dispersion forces. Here r²SCAN relaxes each crystal first and searches its magnetic orders. HSEsol then relaxes it again on a coarser k-mesh, and its energy is corrected to the usual mesh by the change that r²SCAN shows between the two. In HSE06, where we tested it, that leaves an error of about 2 meV per atom in an insulator, and up to 20 in a metal. Where both functionals give a crystal no moments and a gap of over 0.15 eV, and r²SCAN shows that the coarser mesh displaces its structure, that is corrected in the same way.", "caveats": ["HSEsol keeps HSE06's screening length, which HSE06's authors chose partly by its agreement with 13 solids' measured band gaps."]}, "notes": ["HSEsol began from r²SCAN's result, and ran on a coarser k-mesh. Its energy is corrected to the usual mesh by the change that r²SCAN shows between the two, which in a metal leaves it uncertain by 5 to 20 meV per atom."], "values": {"volume_Å3_per_atom": 14.51, "density_g_per_cm3": 13.94, "formation_energy_eV_per_atom": -0.928, "band_gap_eV": 0.0, "magnetic_order": "none"}, "structure": {"cell": {"a": 3.872}, "sites": [["Hf", "1a", 0, 0, 0], ["Rh", "3c", 0, 0.5, 0.5]], "relaxed_in": "HSEsol", "starting_structure": "a measured one from the Crystallography Open Database", "before_relaxation": {"space_group": "Pm-3m", "cell": {"a": 3.911}, "sites": [["Hf", "1a", 0, 0, 0], ["Rh", "3c", 0, 0.5, 0.5]]}}, "measured": ["Measured at an unlisted temperature: a = 3.911 Å (Transactions of the American Institute of Mining, Metallurgical and Petroleum Engineers 215, 976, 1959; COD 1537856). The relaxed volume is 3.0% smaller."], "notes_on_the_results": {"notes": ["Relaxed HfRh₃: space group Pm-3m, 4 atoms in the primitive cell, 14.51 Å³ per atom, 13.94 g/cm³", "Neighbours: Hf has 12 Rh at 2.74 Å [cuboctahedron]. Rh has 4 Hf at 2.74 Å and 8 Rh at 2.74 Å [cuboctahedron]. The shortest Hf–Hf distance is 3.87 Å.", "Formation energy: −0.928 eV per atom, from hcp Hf (space group P6_3/mmc) and fcc Rh (space group Fm-3m).", "Magnetism: no moments. No lower state with moments came from a search in r²SCAN, or from a start with high spins in HSEsol.", "r²SCAN had relaxed the crystal to 15.01 Å³ per atom.", "Band gap (HSEsol): none, so it is a metal."]}, "run_times": {"this_calculation": ["r²SCAN single point, 18 runs: from 1 s (4 atoms, 9×9×9 k-mesh, light settings) to 52 s (8 atoms, 432 k-points, spin-polarised, light settings) on 4 vCPUs (AMD EPYC), summing to 3.5 min.", "r²SCAN relaxation, 2 runs (4 atoms, 4 steps): 6 s (686 k-points) and 15 s (3,456 k-points) on 4 vCPUs (AMD EPYC).", "HSEsol single point, 3 runs (4 atoms, 500 k-points): from 46 s to 97 s (spin-polarised) on 16 vCPUs, summing to 3.2 min.", "HSEsol relaxation (4 atoms, 500 k-points, 5 steps): 2.2 min on 16 vCPUs (Intel Xeon).", "Together these used 1.7 vCPU-hours."]}}